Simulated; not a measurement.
{"formula": "TaPdAl", "space_group": "I4mm", "property": "Bader charges", "method": {"name": "r²SCAN, with Bader's analysis of the density", "program": "our DFT code", "known_error": "In our tests on over 100 crystals, our DFT code's and VASP's mean charges of an element differed by 0.01 e in the median, and by about 0.3 e at most, in perchlorates, where our DFT code's match a calculation with all the electrons."}, "notes": ["A Bader charge is not an oxidation state: in a salt it's usually smaller, and in an alloy it also counts how the atoms share the space.", "Our own script averages the atoms' charges, and gives any maximum of the density on a bond between two like atoms of a non-metal or metalloid to those atoms.", "Electrons between the atoms, as in an electride, count as an atom's unless the density has a maximum there.", "The values leave out spin–orbit coupling."], "structure": {"cell": {"a": 2.88, "c": 11.15}, "sites": [["Ta", "2a", 0, 0, 0], ["Pd", "2a", 0, 0, 0.316], ["Al", "2a", 0, 0, 0.6726]], "relaxed_in": "r²SCAN", "starting_structure": "a calculated one from the Alexandria database"}, "values": {"mean_charges_e": {"Ta": 0.2, "Pd": -1.44, "Al": 1.24}, "mean_basin_volumes_Å3": {"Ta": 17.9, "Pd": 19.9, "Al": 8.5}}, "ground_state": {"method": "r²SCAN", "program": "our DFT code", "energy_above_hull_meV_per_atom": 64, "magnetic_order": "none"}, "run_times": {"this_property": ["Our DFT code, r²SCAN single point with Bader charges (3 atoms, 4,608 k-points): 25 s on 4 vCPUs (AMD EPYC)."]}}